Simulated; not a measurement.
{"material": "amorphous SiO₂/largely crystalline HfO₂ with an oxide layer of 75% Ti and 25% Ta", "family": "dipole layers between amorphous silica and largely crystalline hafnia", "design": {"dopant": "Ti", "codopant": "Ta", "share": 25}, "added_cations_1e14_per_cm2": {"Ta": 1.81, "Ti": 5.44}, "method": "Learned potentials made this structure. NEP89 quenched the two films, and PET-MAD relaxed them, and then, with every mass set to 25 u, melted the middle of the stack at 5000 K, held it at 3200 K for 4.5 ps, cooled it to 1400 K in 9 ps and then to 100 K, and relaxed it. r²SCAN at 500 eV (PAW, Γ point, dipole correction) then relaxed it for up to 12 steps, towards 0.12 eV/Å. Atoms tagged 0 stayed where the potentials put them, and those tagged 2 moved as one body. The undoped stacks' and crystalline oxides' values were calculated beforehand in the DFT code, with the same PAW files. A threshold shift is the vacuum step of a blank, which is the same stack with a layer of HfO₂, less this stack's.", "check_against_measurements": "This method missed its check: for six elements, differences between mean shifts were 0.32 V off, where 0.25 was allowed and predicting no change gives 0.44. That supports a large change's direction, and not its size. The other quantities are unchecked. Measured with Ti alone, in other stacks: about +0.25 V for 1 nm of its oxide (Maeng et al., Applied Physics Letters 96, 082905, 2010).", "limits": "There is no silicon channel, gate metal or fixed charge, and the layer was put at the interface by hand. The potentials have no explicit long-range electrostatics. PET-MAD's energies favour large dipoles more than r²SCAN's do, so it probably exaggerates differences between layers. The slab's free faces can set its gap. The melt's height is fixed by an assumed volume for each oxide, which the added thickness mostly repeats.", "note": "This is one small glass. Its step scatters from glass to glass by 0.6 to 1.2 V, depending on the layer, so only the mean of many is a prediction. A state's shares are as the DFT code divides it among the atoms, and another division would give other shares.", "zero_of_the_shifts": "The blank only adds HfO₂ to HfO₂, which should shift nothing, yet its vacuum step lies 0.26 ± 0.05 V from that of the stack with no layer, for an unknown cause. So the zero of these shifts is unsure by about that much, and those from the blank were mostly more negative than the measured ones.", "threshold_shift_of_all_cells_V": {"mean": -0.002, "standard_error": 0.066, "cells": 128, "mean_from_the_stack_with_no_layer": 0.263}, "r2SCAN": {"vacuum_step_hafnia_less_silica_eV": -1.766, "slab_gap_eV": 2.98, "highest_filled_state_shares": {"O": 0.95, "Si": 0.0, "Hf": 0.04, "Ti": 0.01, "Ta": 0.0}, "lowest_empty_state_shares": {"O": 0.19, "Si": 0.0, "Hf": 0.04, "Ti": 0.77, "Ta": 0.0}, "threshold_shift_V": 0.344, "largest_force_left_eV_per_angstrom": 0.066, "dopants": {"Ta": {"effective_coordination_number": 5.28, "oxygen_bond_angstrom": 1.942, "share_of_its_oxygens_on_Si": 0.45, "share_of_its_oxygens_on_Hf": 0.55}, "Ti": {"effective_coordination_number": 4.25, "oxygen_bond_angstrom": 1.869, "share_of_its_oxygens_on_Si": 0.27, "share_of_its_oxygens_on_Hf": 0.64}}, "Si_O_Si_bridges": 41, "oxygens_on_one_Si": 15, "O_O_bonds": 0}, "structure_from_the_learned_potentials": {"cell_angstrom": [10.5, 10.5, 29.0], "elements": "O O Si O O O O O O Si Si O Si Si Si O O O Si O O O Si O O O Si Si O O Si O O O Si O Si O O Si O O O O O Si O Si O Si Si O O Si Si Si O O O O O Si O O O O Si Si O O O O Hf Hf O Hf O O Hf O Hf O O Hf Hf O Hf O Hf O O O O O O Hf O O O O O Hf O Hf O O Hf Hf O O Hf O O O O O O O O O Hf O O O O Hf O O Hf Hf Hf O O Hf O Hf Hf O O O O O Hf O O Ti O O O O O Ti Ti O O O Ta O O O Ti O O Ti O Ti O Ta O", "tags": "1000010001111101010001000001111010010001110111011001110010010001001010101112121211112221212222111111221111212121222121221211221211112222222211221111111111111111111111111", "positions_angstrom": [[5.258, 4.558, 10.153], [2.27, 1.735, 8.394], [4.449, 5.534, 6.197], [8.019, 7.15, 5.204], [8.524, 3.012, 6.428], [10.43, 4.978, 10.493], [5.318, 6.712, 5.456], [0.569, 9.319, 8.644], [6.514, 10.289, 7.694], [3.068, 0.787, 9.488], [0.855, 3.492, 14.268], [5.873, 9.043, 9.821], [2.351, 4.338, 11.957], [1.532, 4.082, 16.704], [6.81, 8.898, 8.512], [7.414, 2.679, 13.297], [5.598, 1.404, 5.831], [8.342, 8.997, 9.117], [6.651, 0.181, 6.096], [6.735, 7.722, 7.402], [9.37, 0.597, 7.848], [4.769, 6.687, 11.95], [8.494, 4.187, 7.541], [1.124, 5.967, 8.32], [9.398, 8.479, 6.895], [2.342, 7.92, 7.173], [1.857, 1.486, 6.806], [9.594, 3.626, 10.211], [4.594, 0.98, 10.052], [4.964, 6.108, 15.171], [7.802, 4.128, 12.678], [7.057, 4.287, 8.241], [2.07, 8.537, 12.664], [2.818, 5.676, 6.102], [5.484, 4.293, 8.586], [3.904, 4.274, 12.39], [4.62, 2.615, 6.329], [8.17, 0.663, 5.659], [8.886, 5.684, 7.125], [5.381, 10.244, 10.832], [2.116, 3.062, 15.247], [9.185, 8.636, 15.587], [1.88, 10.378, 6.574], [0.23, 2.224, 13.512], [1.963, 2.85, 11.541], [1.033, 6.045, 9.978], [4.791, 5.529, 7.792], [0.595, 8.411, 11.996], [3.454, 8.397, 16.682], [1.972, 9.331, 7.808], [1.638, 6.504, 6.853], [8.281, 3.871, 11.128], [10.163, 7.569, 12.989], [3.231, 9.596, 12.999], [9.27, 1.555, 6.524], [6.573, 7.714, 5.782], [0.725, 7.521, 10.602], [0.367, 1.914, 6.247], [4.869, 4.063, 5.597], [6.418, 4.948, 12.539], [4.868, 2.918, 7.931], [9.285, 6.987, 6.242], [3.149, 9.836, 8.8], [4.285, 9.54, 11.786], [9.59, 3.572, 8.569], [6.321, 9.27, 5.309], [5.074, 5.129, 11.661], [9.541, 9.507, 8.151], [2.065, 0.518, 10.703], [3.066, 2.214, 6.009], [6.307, 9.263, 16.22], [0.346, 6.641, 5.851], [3.195, 1.482, 18.341], [10.022, 6.764, 18.354], [9.951, 0.396, 20.116], [3.13, 0.603, 22.259], [5.167, 7.883, 18.346], [8.38, 9.694, 21.78], [3.275, 6.931, 18.102], [6.628, 7.289, 23.793], [5.305, 7.332, 13.745], [0.686, 5.028, 17.893], [10.257, 2.87, 19.902], [4.959, 9.485, 19.716], [10.129, 5.85, 22.27], [3.126, 4.476, 23.744], [8.383, 3.186, 23.366], [2.871, 5.077, 16.772], [4.881, 8.437, 23.364], [8.827, 0.16, 17.87], [1.381, 6.966, 21.978], [4.878, 1.721, 21.973], [4.88, 6.968, 21.975], [3.128, 9.727, 23.727], [6.647, 3.08, 19.751], [8.409, 3.901, 19.722], [8.193, 5.363, 18.299], [4.677, 0.038, 18.018], [3.044, 5.538, 19.835], [10.153, 5.571, 20.096], [10.128, 7.288, 23.793], [3.13, 5.85, 22.27], [4.64, 3.162, 14.828], [1.408, 4.148, 19.68], [3.207, 0.299, 20.101], [1.268, 0.367, 18.324], [6.629, 5.853, 22.267], [8.334, 9.548, 19.655], [10.134, 2.036, 23.786], [5.223, 5.506, 18.109], [8.38, 8.44, 23.365], [6.728, 8.182, 20.164], [8.385, 4.445, 21.787], [1.384, 1.72, 21.968], [1.375, 9.692, 21.78], [6.653, 0.192, 20.112], [6.632, 9.732, 23.736], [3.166, 8.289, 19.721], [4.885, 9.693, 21.781], [10.134, 4.478, 23.744], [1.406, 9.28, 19.635], [3.13, 2.033, 23.793], [7.062, 4.26, 16.105], [8.181, 7.939, 18.152], [4.875, 4.442, 21.787], [4.879, 3.186, 23.368], [7.209, 7.6, 13.811], [6.63, 4.479, 23.738], [4.893, 4.026, 19.596], [5.011, 4.438, 16.235], [8.956, 6.957, 14.371], [6.598, 5.58, 20.215], [8.378, 6.969, 21.976], [10.132, 0.601, 22.26], [6.63, 2.039, 23.789], [1.38, 8.436, 23.364], [6.63, 0.603, 22.261], [3.132, 7.286, 23.796], [10.129, 9.73, 23.735], [8.381, 1.72, 21.973], [1.37, 4.662, 13.255], [4.533, 2.999, 17.808], [1.382, 3.185, 23.366], [1.38, 4.441, 21.785], [9.342, 6.182, 16.297], [3.626, 1.714, 14.688], [5.218, 0.727, 14.396], [1.539, 2.811, 17.805], [10.099, 2.141, 10.69], [8.758, 4.985, 13.666], [3.101, 2.945, 19.888], [6.817, 1.01, 13.53], [8.081, 9.817, 16.197], [9.02, 2.927, 17.794], [2.339, 5.446, 10.754], [7.998, 0.42, 14.754], [6.688, 6.844, 18.792], [0.074, 9.982, 11.928], [10.078, 8.345, 19.783], [3.286, 0.833, 16.216], [8.722, 4.415, 16.605], [4.098, 8.929, 14.24], [2.632, 0.598, 13.345], [4.514, 9.724, 16.226], [1.329, 7.65, 18.154], [10.179, 1.441, 18.555], [6.548, 0.298, 11.819], [0.802, 1.294, 11.859], [0.1, 4.05, 15.647]]}, "structure_after_r2SCAN": {"cell_angstrom": [10.5, 10.5, 29.0], "elements": "O O Si O O O O O O Si Si O Si Si Si O O O Si O O O Si O O O Si Si O O Si O O O Si O Si O O Si O O O O O Si O Si O Si Si O O Si Si Si O O O O O Si O O O O Si Si O O O O Hf Hf O Hf O O Hf O Hf O O Hf Hf O Hf O Hf O O O O O O Hf O O O O O Hf O Hf O O Hf Hf O O Hf O O O O O O O O O Hf O O O O Hf O O Hf Hf Hf O O Hf O Hf Hf O O O O O Hf O O Ti O O O O O Ti Ti O O O Ta O O O Ti O O Ti O Ti O Ta O", "tags": "1000010001111101010001000001111010010001110111011001110010010001001010101112121211112221212222111111221111212121222121221211221211112222222211221111111111111111111111111", "positions_angstrom": [[5.251, 4.567, 10.153], [2.27, 1.735, 8.394], [4.449, 5.534, 6.197], [8.019, 7.15, 5.204], [8.524, 3.012, 6.428], [10.405, 4.876, 10.515], [5.318, 6.712, 5.456], [0.569, 9.319, 8.644], [6.514, 10.289, 7.694], [3.072, 0.783, 9.475], [0.772, 3.27, 14.132], [5.804, 8.956, 9.759], [2.302, 4.236, 11.918], [1.44, 3.703, 16.551], [6.81, 8.898, 8.512], [7.469, 2.444, 13.249], [5.598, 1.404, 5.831], [8.335, 9.013, 9.122], [6.651, 0.181, 6.096], [6.735, 7.722, 7.402], [9.37, 0.597, 7.848], [4.834, 6.602, 12.099], [8.494, 4.187, 7.541], [1.124, 5.967, 8.32], [9.398, 8.479, 6.895], [2.342, 7.92, 7.173], [1.857, 1.486, 6.806], [9.574, 3.535, 10.189], [4.592, 0.956, 10.054], [4.974, 5.878, 15.198], [7.771, 3.909, 12.628], [7.057, 4.287, 8.241], [2.031, 8.366, 12.458], [2.818, 5.676, 6.102], [5.484, 4.293, 8.586], [3.85, 4.207, 12.341], [4.62, 2.615, 6.329], [8.17, 0.663, 5.659], [8.886, 5.684, 7.125], [5.348, 10.161, 10.763], [1.995, 2.72, 15.102], [9.129, 8.326, 15.55], [1.88, 10.378, 6.574], [0.077, 2.056, 13.368], [1.922, 2.738, 11.518], [0.98, 5.958, 9.956], [4.791, 5.529, 7.792], [0.517, 8.284, 11.898], [3.193, 7.988, 16.559], [1.972, 9.331, 7.808], [1.638, 6.504, 6.853], [8.24, 3.725, 11.076], [10.164, 7.425, 12.941], [3.153, 9.42, 12.871], [9.27, 1.555, 6.524], [6.573, 7.714, 5.782], [0.573, 7.428, 10.502], [0.367, 1.914, 6.247], [4.869, 4.063, 5.597], [6.374, 4.689, 12.557], [4.868, 2.918, 7.931], [9.285, 6.987, 6.242], [3.149, 9.836, 8.8], [4.274, 9.471, 11.735], [9.59, 3.572, 8.569], [6.321, 9.27, 5.309], [5.064, 5.054, 11.696], [9.541, 9.507, 8.151], [2.052, 0.432, 10.652], [3.066, 2.214, 6.009], [6.067, 8.745, 15.819], [0.346, 6.641, 5.851], [3.067, 1.06, 18.143], [9.888, 6.312, 18.203], [9.807, -0.117, 19.914], [2.977, 0.064, 22.065], [5.034, 7.463, 18.112], [8.226, 9.155, 21.586], [3.129, 6.473, 17.95], [6.475, 6.75, 23.6], [5.353, 7.235, 13.902], [0.605, 4.614, 17.77], [10.112, 2.359, 19.694], [4.789, 9.001, 19.532], [9.976, 5.311, 22.076], [2.972, 3.937, 23.55], [8.23, 2.647, 23.173], [2.765, 4.717, 16.598], [4.728, 7.898, 23.17], [8.601, -0.275, 17.703], [1.228, 6.427, 21.784], [4.725, 1.182, 21.78], [4.727, 6.43, 21.782], [2.974, 9.188, 23.533], [6.526, 2.589, 19.518], [8.272, 3.438, 19.514], [8.051, 4.924, 18.115], [4.57, -0.384, 17.859], [2.889, 5.044, 19.672], [9.984, 5.054, 19.922], [9.975, 6.75, 23.599], [2.977, 5.31, 22.076], [4.463, 2.95, 14.614], [1.281, 3.654, 19.504], [3.032, -0.209, 19.892], [1.105, -0.061, 18.116], [6.476, 5.314, 22.073], [8.176, 9.063, 19.468], [9.98, 1.497, 23.593], [5.062, 5.072, 17.986], [8.227, 7.901, 23.171], [6.554, 7.67, 20.017], [8.232, 3.906, 21.593], [1.231, 1.181, 21.774], [1.222, 9.153, 21.586], [6.496, -0.319, 19.926], [6.479, 9.193, 23.542], [3.023, 7.796, 19.567], [4.732, 9.154, 21.587], [9.981, 3.939, 23.551], [1.258, 8.819, 19.43], [2.977, 1.494, 23.6], [6.946, 3.863, 15.92], [7.996, 7.505, 17.968], [4.722, 3.903, 21.594], [4.726, 2.646, 23.175], [7.273, 7.31, 13.719], [6.477, 3.94, 23.544], [4.773, 3.54, 19.413], [4.911, 4.102, 16.074], [8.993, 6.679, 14.276], [6.47, 5.067, 20.023], [8.225, 6.43, 21.782], [9.978, 0.062, 22.066], [6.476, 1.5, 23.596], [1.227, 7.897, 23.171], [6.476, 0.064, 22.068], [2.979, 6.747, 23.602], [9.976, 9.191, 23.541], [8.228, 1.181, 21.78], [1.318, 4.508, 13.23], [4.4, 2.58, 17.606], [1.229, 2.646, 23.172], [1.227, 3.902, 21.591], [9.252, 5.821, 16.188], [3.55, 1.431, 14.515], [5.151, 0.602, 14.057], [1.466, 2.414, 17.619], [10.077, 2.028, 10.576], [8.774, 4.718, 13.609], [2.987, 2.444, 19.721], [6.813, 0.794, 13.376], [7.873, 9.394, 16.025], [8.916, 2.526, 17.567], [2.284, 5.385, 10.751], [7.876, 0.06, 14.662], [6.533, 6.387, 18.628], [-0.007, 9.846, 11.832], [9.917, 7.866, 19.61], [3.226, 0.461, 16.028], [8.609, 4.029, 16.411], [3.937, 8.767, 14.163], [2.487, 0.395, 13.23], [4.283, 9.28, 16.14], [1.184, 7.217, 18.003], [10.002, 0.961, 18.357], [6.606, 0.146, 11.665], [0.735, 1.146, 11.756], [0.021, 3.754, 15.526]]}, "run_times": ["melt and quench of 2 cells with the learned potential PET-MAD, 64 runs (169 atoms): 2,321 to 8,262 s each on 4 vCPUs (AMD EPYC, Intel Xeon).", "r²SCAN relaxation, 128 runs (169 atoms): 108 to 1,834 s each on 16 vCPUs (AMD EPYC, Intel Xeon).", "HSE06 single point, 4 runs (169 atoms): 456 to 996 s each on 16 vCPUs (AMD EPYC, Intel Xeon)."]}